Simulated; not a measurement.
{"material": "amorphous SiO₂/largely crystalline HfO₂ with an oxide layer of 75% Mg and 25% Zr", "family": "dipole layers between amorphous silica and largely crystalline hafnia", "design": {"dopant": "Zr", "codopant": "Mg", "share": 75}, "added_cations_1e14_per_cm2": {"Mg": 5.44, "Zr": 1.81}, "method": "Learned potentials made this structure. NEP89 quenched the two films, and PET-MAD relaxed them, and then, with every mass set to 25 u, melted the middle of the stack at 5000 K, held it at 3200 K for 4.5 ps, cooled it to 1400 K in 9 ps and then to 100 K, and relaxed it. r²SCAN at 500 eV (PAW, Γ point, dipole correction) then relaxed it for up to 12 steps, towards 0.12 eV/Å. Atoms tagged 0 stayed where the potentials put them, and those tagged 2 moved as one body. The undoped stacks' and crystalline oxides' values were calculated beforehand in the DFT code, with the same PAW files. A threshold shift is the vacuum step of a blank, which is the same stack with a layer of HfO₂, less this stack's.", "check_against_measurements": "This method missed its check: for six elements, differences between mean shifts were 0.32 V off, where 0.25 was allowed and predicting no change gives 0.44. That supports a large change's direction, and not its size. The other quantities are unchecked. No measured shift was compared for Zr.", "limits": "There is no silicon channel, gate metal or fixed charge, and the layer was put at the interface by hand. The potentials have no explicit long-range electrostatics. PET-MAD's energies favour large dipoles more than r²SCAN's do, so it probably exaggerates differences between layers. The slab's free faces can set its gap. The melt's height is fixed by an assumed volume for each oxide, which the added thickness mostly repeats.", "note": "This is one small glass. Its step scatters from glass to glass by 0.6 to 1.2 V, depending on the layer, so only the mean of many is a prediction. A state's shares are as the DFT code divides it among the atoms, and another division would give other shares.", "zero_of_the_shifts": "The blank only adds HfO₂ to HfO₂, which should shift nothing, yet its vacuum step lies 0.26 ± 0.05 V from that of the stack with no layer, for an unknown cause. So the zero of these shifts is unsure by about that much, and those from the blank were mostly more negative than the measured ones. This layer's mean shift is negative from the blank and positive from the stack with no layer, so the calculation doesn't show which way it moves a threshold.", "threshold_shift_of_all_cells_V": {"mean": -0.155, "standard_error": 0.074, "cells": 128, "mean_from_the_stack_with_no_layer": 0.11}, "r2SCAN": {"vacuum_step_hafnia_less_silica_eV": -1.29, "slab_gap_eV": 4.102, "highest_filled_state_shares": {"O": 0.93, "Si": 0.01, "Hf": 0.05, "Mg": 0.01, "Zr": 0.0}, "lowest_empty_state_shares": {"O": 0.38, "Si": 0.0, "Hf": 0.59, "Mg": 0.0, "Zr": 0.02}, "threshold_shift_V": -0.254, "largest_force_left_eV_per_angstrom": 0.151, "dopants": {"Mg": {"effective_coordination_number": 4.5, "oxygen_bond_angstrom": 2.059, "share_of_its_oxygens_on_Si": 0.62, "share_of_its_oxygens_on_Hf": 0.42}, "Zr": {"effective_coordination_number": 5.16, "oxygen_bond_angstrom": 2.079, "share_of_its_oxygens_on_Si": 0.73, "share_of_its_oxygens_on_Hf": 0.36}}, "Si_O_Si_bridges": 36, "oxygens_on_one_Si": 24, "O_O_bonds": 0}, "structure_from_the_learned_potentials": {"cell_angstrom": [10.5, 10.5, 28.0], "elements": "O Si Si Si O O O Si O O O O O O O Si O O Si Si O O Si O O Si O O Si O Si O Si O Si O O O Si O O O O O Si Si O O O Si O O O O Si O O Si O O O O O Si O Si O Si Si Si O O O O O Hf O Hf O O Hf Hf Hf Hf Hf O O O Hf O O O O Hf O Hf O O O O O O O O O O O O O Hf O Hf Hf O Hf Hf O O O O Hf Hf O O O Hf O O Hf O Hf Hf Hf O O O Hf O O O O Hf O O O O Mg Zr Mg O O O O O O Mg Mg Zr Mg O O Mg", "tags": "111010100110101011000100100011101000011111101111011010101000010100111010111121111111212121222221221212221222122122211111211122211122221122122121111111111111111111", "positions_angstrom": [[8.266, 9.239, 12.299], [5.799, 9.666, 10.046], [2.611, 9.718, 10.096], [6.634, 8.382, 7.371], [8.376, 3.968, 13.76], [3.826, 2.789, 8.686], [3.194, 4.469, 14.539], [9.465, 2.589, 8.139], [0.504, 2.255, 7.675], [9.811, 7.02, 12.511], [1.907, 8.462, 9.282], [0.215, 10.23, 7.632], [4.173, 6.776, 12.261], [9.564, 5.928, 5.951], [6.34, 0.579, 10.418], [0.152, 10.073, 5.997], [10.024, 4.526, 11.671], [7.591, 3.756, 11.044], [8.408, 1.641, 5.702], [4.251, 2.934, 7.146], [5.741, 6.997, 7.373], [4.157, 9.761, 9.676], [5.97, 5.375, 7.294], [7.142, 5.053, 6.23], [6.438, 6.073, 11.071], [5.689, 0.572, 5.964], [8.088, 7.968, 6.828], [10.138, 7.206, 8.262], [8.782, 3.649, 12.224], [1.739, 5.735, 12.61], [6.342, 4.63, 10.364], [8.391, 1.663, 7.337], [3.582, 3.719, 10.03], [6.766, 9.087, 8.813], [2.854, 0.858, 6.01], [1.548, 0.157, 5.337], [4.211, 0.313, 5.294], [1.55, 0.558, 9.832], [0.433, 7.786, 9.528], [8.417, 0.33, 14.654], [3.23, 5.198, 9.601], [5.449, 4.546, 15.881], [2.516, 3.135, 11.188], [4.683, 4.481, 6.847], [9.708, 8.607, 12.12], [1.773, 10.022, 13.08], [2.388, 9.401, 11.654], [9.458, 2.1, 9.676], [3.076, 2.492, 6.084], [8.463, 1.738, 17.864], [0.801, 6.476, 10.432], [6.43, 4.784, 8.729], [10.109, 8.768, 10.535], [9.149, 4.119, 7.742], [5.712, 7.168, 12.039], [2.651, 0.53, 7.62], [1.486, 1.112, 12.726], [9.586, 7.378, 6.728], [9.504, 0.503, 5.303], [8.792, 3.213, 5.303], [6.974, 1.133, 5.113], [5.058, 3.75, 10.785], [6.045, 9.573, 6.458], [3.847, 4.313, 16.014], [5.433, 1.809, 7.0], [8.686, 4.574, 6.248], [9.117, 2.064, 12.219], [5.162, 1.186, 14.152], [0.317, 5.905, 11.904], [1.196, 0.878, 8.254], [10.446, 8.399, 17.016], [10.424, 8.464, 5.831], [1.544, 2.728, 19.161], [0.806, 6.022, 15.714], [1.589, 5.323, 19.008], [8.703, 7.219, 16.991], [10.179, 1.375, 21.072], [3.13, 3.936, 18.783], [6.684, 7.25, 17.197], [8.31, 5.677, 15.715], [1.444, 1.406, 17.203], [10.4, 4.144, 18.829], [10.324, 9.41, 18.792], [10.074, 4.504, 15.51], [6.679, 5.154, 22.46], [8.767, 2.793, 19.085], [4.93, 9.106, 22.825], [4.895, 10.496, 19.177], [4.93, 7.738, 21.354], [0.582, 3.504, 14.121], [3.175, 3.904, 20.874], [6.679, 6.622, 21.066], [10.182, 3.904, 20.877], [10.178, 5.153, 22.463], [3.177, 1.375, 21.069], [2.298, 3.028, 13.25], [4.926, 3.857, 22.825], [1.432, 9.103, 22.826], [4.456, 7.131, 15.158], [10.178, 6.623, 21.07], [4.813, 7.931, 19.24], [1.431, 3.856, 22.837], [1.428, 1.046, 22.887], [8.429, 1.049, 22.886], [3.731, 1.829, 13.914], [8.425, 6.301, 22.884], [6.686, 3.902, 20.877], [4.93, 1.047, 22.879], [4.74, 2.723, 19.094], [4.93, 2.488, 21.353], [6.686, 9.151, 20.871], [1.56, 6.753, 17.47], [1.428, 7.738, 21.352], [1.428, 6.299, 22.884], [8.43, 7.74, 21.352], [6.203, 6.336, 15.464], [3.264, 5.34, 17.177], [2.856, 8.193, 17.125], [5.268, 10.055, 14.162], [1.358, 8.004, 19.225], [10.179, 10.4, 22.457], [3.215, 9.378, 18.725], [9.724, 0.682, 17.858], [0.791, 0.62, 15.654], [3.181, 6.624, 21.07], [6.681, 10.403, 22.456], [10.181, 9.152, 20.87], [1.481, 0.046, 18.805], [5.077, 1.268, 17.591], [8.417, 8.4, 18.858], [1.428, 2.49, 21.361], [8.431, 2.492, 21.359], [3.178, 10.399, 22.456], [8.434, 3.858, 22.836], [3.273, 0.41, 17.156], [0.401, 3.372, 16.995], [3.178, 5.152, 22.461], [6.683, 1.374, 21.066], [6.36, 1.706, 13.177], [4.931, 6.3, 22.887], [8.432, 9.106, 22.827], [6.318, 9.027, 18.559], [3.178, 9.151, 20.869], [3.419, 2.917, 16.837], [0.202, 9.395, 13.159], [5.826, 1.712, 15.598], [2.818, 6.421, 10.932], [7.197, 9.304, 13.964], [3.952, 9.057, 15.619], [2.553, 9.336, 14.255], [6.531, 7.257, 13.479], [5.501, 9.658, 16.876], [8.352, 8.388, 15.304], [9.78, 5.796, 17.955], [5.826, 8.604, 11.301], [0.35, 1.708, 11.158], [10.034, 9.719, 15.298], [7.727, 2.143, 14.625], [7.772, 1.659, 10.766], [8.413, 2.636, 16.472], [7.118, 0.882, 18.08], [3.092, 6.444, 13.928]]}, "structure_after_r2SCAN": {"cell_angstrom": [10.5, 10.5, 28.0], "elements": "O Si Si Si O O O Si O O O O O O O Si O O Si Si O O Si O O Si O O Si O Si O Si O Si O O O Si O O O O O Si Si O O O Si O O O O Si O O Si O O O O O Si O Si O Si Si Si O O O O O Hf O Hf O O Hf Hf Hf Hf Hf O O O Hf O O O O Hf O Hf O O O O O O O O O O O O O Hf O Hf Hf O Hf Hf O O O O Hf Hf O O O Hf O O Hf O Hf Hf Hf O O O Hf O O O O Hf O O O O Mg Zr Mg O O O O O O Mg Mg Zr Mg O O Mg", "tags": "111010100110101011000100100011101000011111101111011010101000010100111010111121111111212121222221221212221222122122211111211122211122221122122121111111111111111111", "positions_angstrom": [[8.384, 9.423, 12.319], [5.818, 9.729, 9.985], [2.668, 9.734, 9.92], [6.634, 8.382, 7.371], [8.408, 4.214, 13.47], [3.826, 2.789, 8.686], [3.401, 4.45, 14.274], [9.465, 2.589, 8.139], [0.504, 2.255, 7.675], [9.828, 7.105, 12.335], [1.911, 8.592, 9.025], [0.215, 10.23, 7.632], [4.35, 6.828, 12.293], [9.564, 5.928, 5.951], [6.305, 0.676, 10.285], [0.152, 10.073, 5.997], [10.159, 4.672, 11.424], [7.696, 3.797, 10.881], [8.408, 1.641, 5.702], [4.251, 2.934, 7.146], [5.741, 6.997, 7.373], [4.208, 9.783, 9.53], [5.97, 5.375, 7.294], [7.142, 5.053, 6.23], [6.549, 6.113, 11.063], [5.689, 0.572, 5.964], [8.088, 7.968, 6.828], [10.138, 7.206, 8.262], [8.916, 3.833, 11.993], [1.803, 5.956, 12.542], [6.398, 4.677, 10.35], [8.391, 1.663, 7.337], [3.679, 3.784, 9.995], [6.766, 9.087, 8.813], [2.854, 0.858, 6.01], [1.548, 0.157, 5.337], [4.211, 0.313, 5.294], [1.598, 0.587, 9.817], [0.492, 7.896, 9.426], [8.796, 0.496, 14.542], [3.393, 5.286, 9.611], [5.816, 4.519, 15.444], [2.574, 3.199, 11.106], [4.683, 4.481, 6.847], [9.767, 8.706, 12.026], [1.978, 9.904, 12.892], [2.495, 9.254, 11.45], [9.479, 2.074, 9.679], [3.076, 2.492, 6.084], [8.998, 1.889, 17.463], [0.98, 6.643, 10.336], [6.43, 4.784, 8.729], [10.168, 8.887, 10.437], [9.149, 4.119, 7.742], [5.865, 7.272, 12.012], [2.651, 0.53, 7.62], [1.757, 1.016, 12.568], [9.586, 7.378, 6.728], [9.504, 0.503, 5.303], [8.792, 3.213, 5.303], [6.974, 1.133, 5.113], [5.135, 3.768, 10.795], [6.045, 9.573, 6.458], [4.218, 4.329, 15.648], [5.433, 1.809, 7.0], [8.686, 4.574, 6.248], [9.271, 2.239, 12.214], [5.507, 1.264, 13.826], [0.423, 6.055, 11.764], [1.196, 0.878, 8.254], [10.965, 8.449, 16.754], [10.424, 8.464, 5.831], [2.085, 2.807, 18.848], [1.394, 6.115, 15.392], [2.112, 5.415, 18.728], [9.177, 7.266, 16.698], [10.709, 1.487, 20.732], [3.654, 4.031, 18.465], [7.164, 7.2, 16.959], [8.804, 5.783, 15.418], [2.076, 1.5, 16.839], [10.962, 4.199, 18.505], [10.823, 9.525, 18.456], [10.537, 4.626, 15.312], [7.209, 5.266, 22.12], [9.332, 2.872, 18.734], [5.46, 9.218, 22.485], [5.461, 10.494, 18.683], [5.46, 7.85, 21.014], [0.73, 3.529, 13.846], [3.705, 4.016, 20.534], [7.209, 6.734, 20.726], [10.712, 4.015, 20.537], [10.708, 5.264, 22.123], [3.707, 1.486, 20.729], [2.493, 2.948, 13.087], [5.456, 3.969, 22.485], [1.962, 9.215, 22.486], [4.802, 7.119, 15.017], [10.708, 6.734, 20.73], [5.313, 7.994, 18.886], [1.961, 3.968, 22.497], [1.958, 1.157, 22.547], [8.959, 1.161, 22.546], [4.09, 1.916, 13.625], [8.955, 6.413, 22.544], [7.216, 4.013, 20.537], [5.46, 1.159, 22.539], [5.25, 2.788, 18.738], [5.459, 2.6, 21.013], [7.216, 9.263, 20.531], [2.039, 6.828, 17.189], [1.958, 7.849, 21.011], [1.958, 6.411, 22.544], [8.96, 7.852, 21.012], [6.544, 6.353, 15.202], [3.739, 5.363, 16.853], [3.354, 8.248, 16.848], [5.486, 10.146, 13.895], [1.87, 8.123, 18.92], [10.709, 10.512, 22.117], [3.705, 9.439, 18.399], [10.168, 0.729, 17.443], [1.352, 0.733, 15.317], [3.711, 6.735, 20.73], [7.211, 10.515, 22.116], [10.711, 9.264, 20.53], [2.005, 0.151, 18.404], [5.616, 1.385, 17.238], [8.929, 8.477, 18.563], [1.958, 2.602, 21.021], [8.961, 2.604, 21.018], [3.708, 10.511, 22.116], [8.964, 3.969, 22.495], [3.882, 0.372, 16.722], [0.992, 3.435, 16.688], [3.708, 5.264, 22.121], [7.212, 1.486, 20.726], [6.739, 1.707, 12.856], [5.461, 6.411, 22.547], [8.962, 9.218, 22.487], [6.846, 9.008, 18.156], [3.708, 9.263, 20.529], [3.854, 2.933, 16.522], [0.378, 9.411, 13.025], [6.236, 1.802, 15.239], [2.979, 6.524, 10.957], [7.471, 9.486, 14.139], [4.328, 9.139, 15.299], [2.774, 9.107, 14.01], [6.807, 7.42, 13.381], [6.336, 9.636, 16.319], [8.872, 8.512, 15.158], [10.363, 5.811, 17.537], [5.874, 8.67, 11.22], [0.402, 1.68, 11.122], [10.434, 9.901, 15.129], [8.126, 2.319, 14.3], [7.715, 1.647, 10.949], [8.977, 2.861, 16.115], [7.604, 1.13, 17.659], [3.128, 6.639, 13.911]]}, "run_times": ["melt and quench of 2 cells with the learned potential PET-MAD, 64 runs (162 atoms): 2,016 to 4,498 s each on 4 vCPUs (AMD EPYC, Intel Xeon).", "r²SCAN relaxation, 128 runs (162 atoms): 100 to 1,011 s each on 16 vCPUs (AMD EPYC, Intel Xeon).", "HSE06 single point, 4 runs (162 atoms): 415 to 846 s each on 16 vCPUs (AMD EPYC, Intel Xeon)."]}